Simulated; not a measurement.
{"formula": "La2MgTiO6", "space_group": "P2_1/c", "property": "point defect", "of": {"defect": "Zr on La's site"}, "method": {"name": "HSE06 supercell at one k-point, with the atoms held where r²SCAN left them after a search in PBEsol, and corrected for its size", "program": "VASP 6.6.1, with our DFT code for the band gap and the permittivities, and pydefect 0.10.1 for the correction", "known_error": "Twenty donors' levels were 0.13 eV from measured ones on average, but the eight deeper than 0.1 eV were 0.3 off and the worst 1.2."}, "notes": ["Charges from +1 to −1 were calculated, in a supercell of 80 atoms whose images lie 11.1 Å apart. There, at one mean-value k-point, away from Γ, VASP relaxed eleven defect structures with PBEsol, and then, with r²SCAN, the best at each charge that the defect held. A relaxation stops, often at its first step in the second functional, once it is predicted to gain under 4 meV more in the first or 8 meV in the second, and that gain is counted. One that runs out of steps may have up to 50 meV left. The size correction (after Kumagai and Oba) uses a static permittivity of 30 to 33 by axis.", "VASP then ran HSE06 on four of the defect's structures and on the perfect cell, with the atoms held. Those are the states that were stable in r²SCAN or might become so, with any other spin that lay lowest in PBEsol but that neither of the two could hold, and the hybrid hasn't tested any other charge. The valence-band top is the perfect cell's highest level, moved by r²SCAN's step from its k-point to the true top, and the gap of 4.9 eV is HSE06's by our DFT code.", "Where Zr has a partly filled d or f shell, its levels are less sure, since its structures and spins come from semilocal functionals, and a hybrid too can misplace such a shell.", "Only the nearest neighbours are listed, so longer bonds may be left out.", "In such a compound of Ti, HSE06's gap may be too wide as well as too narrow, and the levels' depths err with it.", "The remaining notes are on the crystal's structure and ground state.", "In a wide-gap oxide of Ti, V, Nb, Ta, Mo or W, the gap in r²SCAN is typically 0 to 15% below the measured edge of absorption, by our tests."], "caution": "Some of these results are doubtful; see the notes after them.", "values": {"host_band_gap_eV": 4.94, "stable_charges": [1, 0], "further_charges_may_be_stable": true, "transition_levels": [{"charges": "+1/0", "above_valence_band_eV": 3.96, "below_conduction_band_eV": 0.98}]}, "structure": {"cell": {"a": 5.559, "b": 5.587, "c": 9.624, "beta": 125.19}, "sites": [["La", "4e", 0.2562, 0.032, 0.7495], ["Mg", "2a", 0, 0, 0], ["Ti", "2d", 0.5, 0, 0.5], ["O", "4e", 0.1795, 0.0172, 0.257], ["O", "4e", 0.2635, 0.7087, 0.0404], ["O", "4e", 0.3341, 0.2212, 0.0421]], "relaxed_in": "r²SCAN", "starting_structure": "a measured one from the Crystallography Open Database"}, "ground_state": {"method": "r²SCAN", "program": "our DFT code", "energy_above_hull_meV_per_atom": 0, "magnetic_order": "none"}, "notes_on_the_results": {"notes": ["As the Fermi level rises through the gap, the defect's charge goes from +1 to 0. (+1/0) lies 3.96 eV above the valence-band top and 0.98 eV below the conduction-band bottom. No negative state was found to be stable in the gap (but no starting structure put a second electron into the first one's distortion).", "Counting from the valence-band top, the study from r²SCAN's energies, in the same gap, has (+1/0) at 3.96 eV. That study's energy at a charge of 0 isn't plain r²SCAN's, whose self-interaction tends to spread a carrier. The trapped electron's energy is taken from its orbital, as calculated in the same structure without that carrier.", "At a charge of +1, it has 8 O at 2.12 to 2.91 Å, where La had 8 O at 2.40 to 2.80 Å. At a charge of 0, with one unpaired electron and 91% of the atoms' spin on one Ti, it has 8 O at 2.10 to 2.92 Å, where La had 8 O at 2.40 to 2.80 Å.", "At a charge of −1, HSE06 leaves a force of 0.9 eV/Å, net of any in the perfect cell, on an atom of a localised state that misses being stable by 0.47 eV, so that state might gain up to some tenths of an eV by relaxing. With self-interaction taken out, the study in r²SCAN traps an electron 0.98 eV from the conduction-band bottom, at a charge of 0. Methods can differ by half an eV or more on such a carrier, even on one structure."]}, "run_times": {"this_property": ["Our DFT code, r²SCAN single point (20 atoms, 36 k-points): 18 s on 4 vCPUs (AMD EPYC).", "Our DFT code, HSE06 single point with band energies (20 atoms, 24 k-points, bands at 3 k-points): 62 s on 16 vCPUs (AMD EPYC).", "Our DFT code, r²SCAN single point with band energies (20 atoms, 72 k-points, bands at 4 k-points): 31 s on 4 vCPUs (AMD EPYC).", "Our DFT code, r²SCAN DFPT Γ-point phonons, permittivity and Born charges with their ground state (20 atoms, 36 k-points, further k-points of its own for the field's response): 52 s on 16 vCPUs (AMD EPYC).", "pydefect, finite-size charge corrections, 20 runs: 2 to 4 s each on 4 vCPUs (AMD EPYC), summing to 57 s.", "Its runs, timed or not, include those on the perfect crystal, and the semilocal search for the defect's structures."]}}